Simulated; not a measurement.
{"formula": "SrAgMnTe3", "space_group": "P2_1/m", "property": "relaxed structure and formation energy", "method": {"name": "r²SCAN+rVV10", "program": "dft"}, "notes": ["The values with spin–orbit coupling rest on a further run, with no atom moved and the spins started along c. All the others leave it out.", "The hull is built from a list of measured and predicted phases of these elements, in the same method. Most of those were relaxed by a learned potential and then loosely by DFT, which in a few left the potential's cell as it was.", "In our tests the cohesive energies of 22 transition metals missed by 0.4 eV per atom on average, and a compound carries its elements' errors in proportion.", "The states at the Fermi level are averaged over about 0.1 eV.", "A label such as Te1 counts that element's sites, in the structure's order.", "Our list of phases has no other structure of this formula, so none was compared.", "r²SCAN+rVV10 can give a metal moments that are too large, or that the real one lacks, and can choose the wrong order."], "values": {"formation_energy_eV_per_atom": -0.822, "energy_above_hull_meV_per_atom": 76, "cohesive_energy_eV_per_atom": 3.5, "band_gap_eV": 0.0, "states_at_fermi_level_per_eV_per_atom": 0.47, "unenhanced_sommerfeld_coefficient_mJ_per_K2_per_mol_of_atoms": 1.11, "density_g_per_cm3": 6.32, "volume_Å3_per_atom": 27.72, "magnetic_order": "ferromagnetic", "kind_of_order_is_decided_in_this_method": true, "net_moment_μB_per_formula_unit": 4.01, "formation_energy_with_spin_orbit_eV_per_atom": -0.82, "band_gap_with_spin_orbit_eV": 0.0, "states_at_fermi_level_with_spin_orbit_per_eV_per_atom": 0.5, "dimensions_of_bonding": 3, "is_polar": false, "nearest_neighbours_Å": {"Mn–Te": 2.79, "Ag–Te": 2.8, "Sr–Te": 3.32}, "neighbours": {"Ag": "4 Te (1 at 2.80, 2 at 2.86 and 1 at 2.92 Å), 2 Ag at 2.86 Å, 2 Mn at 3.47 Å and 1 Sr at 3.60 Å [AgTe₄ tetrahedron, angles 98 to 121°]", "Sr": "8 Te at 3.32 to 4.02 Å and 3 Ag (1 at 3.60 and 2 at 3.75 Å)", "Mn": "6 Te at 2.79 to 2.90 Å and 2 Ag at 3.47 Å [MnTe₆ octahedron, angles 82 to 104°]", "Te1": "1 Ag at 2.80 Å, 2 Mn at 2.90 Å and 3 Sr (2 at 3.38 and 1 at 3.63 Å)", "Te2": "3 Mn (1 at 2.79 and 2 at 2.89 Å) and 2 Sr at 3.32 Å", "Te3": "1 Mn at 2.83 Å, 3 Ag (2 at 2.86 and 1 at 2.92 Å) and 3 Sr (2 at 3.39 and 1 at 4.02 Å)"}, "lowest_mixture_of_other_formulas": [{"formula": "SrTe", "space_group": "Fm-3m", "share_of_atoms": 0.333, "formation_energy_eV_per_atom": -2.04, "structure_is_from": "the Materials Project"}, {"formula": "Ag2Te", "space_group": "P2_1/c", "share_of_atoms": 0.25, "formation_energy_eV_per_atom": -0.081, "structure_is_from": "the Materials Project"}, {"formula": "MnTe2", "space_group": "P-3m1", "share_of_atoms": 0.25, "formation_energy_eV_per_atom": -0.41, "structure_is_by_analogy": true}, {"formula": "MnTe", "space_group": "P4/nmm", "share_of_atoms": 0.167, "formation_energy_eV_per_atom": -0.568, "structure_is_from": "our own calculations"}], "energy_above_that_mixture_meV_per_atom": 76}, "structure": {"cell": {"a": 8.185, "b": 4.324, "c": 9.764, "beta": 105.71}, "sites": [["Ag", "2e", 0.0782, 0.25, 0.0897], ["Sr", "2e", 0.2121, 0.25, 0.7675], ["Mn", "2e", 0.6787, 0.25, 0.6591], ["Te", "2e", 0.1037, 0.25, 0.3819], ["Te", "2e", 0.5613, 0.25, 0.3631], ["Te", "2e", 0.7137, 0.25, 0.9557]], "relaxed_in": "r²SCAN+rVV10", "before_relaxation": {"source": "a calculated one from the Open Quantum Materials Database", "space_group": "P2_1/m", "cell": {"a": 8.019, "b": 4.309, "c": 10.081, "beta": 106.41}, "sites": [["Ag", "2e", 0.0799, 0.25, 0.096], ["Sr", "2e", 0.2295, 0.25, 0.7815], ["Mn", "2e", 0.6842, 0.25, 0.661], ["Te", "2e", 0.0959, 0.25, 0.3784], ["Te", "2e", 0.5618, 0.25, 0.3719], ["Te", "2e", 0.7046, 0.25, 0.9472]]}}, "notes_on_the_results": {"notes": ["DFT reaches this structure both by itself and after a learned potential has taken the relaxation's first steps. No distortion of lower symmetry was looked for, except any that an order of spins or orbitals brings, so the crystal may be unstable against one.", "Through its 4 Te, Ag shares edges with 2 Ag, 3 Sr and 2 Mn, and corners with 2 Ag (Ag–Te–Ag 98°), 6 Sr and 1 Mn. Through its 8 Te, Sr shares faces with 2 Sr and 1 Mn, edges with 3 Ag, 4 Sr and 3 Mn, and corners with 6 Ag and 6 Mn. Through its 6 Te, Mn shares a face with 1 Sr, edges with 2 Ag, 3 Sr and 4 Mn, and corners with 1 Ag and 6 Sr.", "The formation energy is relative to fcc Ag, fcc Sr (ferromagnetic in r²SCAN+rVV10, unlike the real metal; the moments lower that metal by about 8 meV per Sr atom), antiferromagnetic δ-Mn (lower in r²SCAN+rVV10 than its usual form) and trigonal Te.", "The MnTe₂ in the mixture lies 5 meV per atom below a measured form, which is in space group Pa-3 (COD 1011352).", "The MnTe in the mixture lies 12 meV per atom below its usual form, which is in space group P6_3/mmc (COD 1537607)."], "on_the_method": {"known_error": "On compounds with a large volume per atom in our tests, it missed measured formation enthalpies by 0.06 eV per atom and volumes by 1.7% on average. Its competing phases and elements may have used any of our builds. Put on one zero, their energies agreed within 0.13 meV per atom in nine of ten, but about one magnetic run in fifty ended in another state."}}, "run_times": {"relaxation_and_ground_state": ["The learned potential PET-OMat, first guess at the structure, which DFT may not use (12 atoms): 9 s on 4 vCPUs (AMD EPYC).", "r²SCAN+rVV10 single point, 2 runs (12 atoms, 32 k-points, spin-polarised): 24 to 25 s each on 4 vCPUs (AMD EPYC).", "r²SCAN+rVV10 single point, 17 runs (spin-polarised): from 15 s (12 atoms, 160 k-points, light settings) to 2.1 min (48 atoms, 84 k-points) on 16 vCPUs (AMD EPYC), summing to 11 min.", "r²SCAN+rVV10 relaxation, 4 runs (spin-polarised): from 20 s (12 atoms, 48 k-points, 5 steps) to 2.7 min (48 atoms, 36 k-points, 7 steps) on 16 vCPUs (AMD EPYC), summing to 4.7 min.", "r²SCAN+rVV10 single point with band energies, 3 runs (12 atoms, 336 k-points, spin-polarised): from 32 s (bands at 10 k-points) to 53 s (bands at 195 k-points) on 16 vCPUs (AMD EPYC), summing to 2.0 min.", "r²SCAN+rVV10 single point with density of states (12 atoms, 70 k-points, 560-point k-mesh for the density of states, spin-polarised): 27 s on 16 vCPUs (AMD EPYC).", "r²SCAN+rVV10+SOC single point with density of states (12 atoms, 70 k-points, 560-point k-mesh for the density of states): 1.7 min on 16 vCPUs (AMD EPYC).", "Together these used 5.3 vCPU-hours."]}}